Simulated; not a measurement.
{"formula": "C11H11ClNO5Re", "space_group": "Pc", "property": "refractive index and optical absorption", "method": {"name": "r²SCAN+rVV10 by independent particles, moved to HSE06's gap, without excitons, local fields, phonons or spin–orbit coupling", "program": "dft", "known_error": "In our tests on three crystals of molecules or rare-gas atoms the refractive index was 6 to 9% too high, partly because their relaxed cells are denser than the measured ones."}, "notes": ["If p, d or f levels of Re form a band edge, spin–orbit coupling mixes them, which can brighten a weak or forbidden transition, though not one that parity forbids, and can shrink the spread between polarisations.", "The onsets rest on HSE06's gap, which is too narrow in such crystals, and leave out excitons, which lower a real edge and so take back much of that error, or reverse it. In our two tests, that gap lay 0.3 and 0.4 eV above the measured edge of absorption.", "Coordinates of k are in the reciprocal axes of the conventional cell.", "The remaining notes are on the crystal's structure and ground state.", "In a crystal of molecules, the gap in r²SCAN+rVV10 was typically 35 to 45% narrower than by G₀W₀ in our tests."], "caution": "Some of these results are doubtful; see the notes after them.", "structure": {"cell": {"a": 6.563, "b": 8.203, "c": 12.267, "beta": 104.3}, "sites": [["N", "2a", -0.0001, 0.1936, -0.0023], ["H", "2a", 0.0372, 0.4174, 0.4208], ["H", "2a", 0.1035, 0.4709, 0.1627], ["H", "2a", 0.2894, 0.3112, 0.3387], ["H", "2a", 0.4103, 0.4196, 0.9563], ["H", "2a", 0.4774, 0.434, 0.2912], ["H", "2a", 0.5268, 0.2224, 0.3183], ["H", "2a", 0.5798, 0.4207, 0.5247], ["H", "2a", 0.5955, 0.3803, 0.0859], ["H", "2a", 0.684, 0.1855, 0.7372], ["H", "2a", 0.7981, 0.4793, 0.7448], ["H", "2a", 0.8228, 0.011, 0.9034], ["Re", "2a", 0.1389, 0.0372, 0.1397], ["C", "2a", 0.0585, 0.3509, 0.0029], ["C", "2a", 0.1992, 0.4129, 0.1119], ["C", "2a", 0.2647, 0.081, 0.7736], ["C", "2a", 0.345, 0.0487, 0.5706], ["C", "2a", 0.406, 0.3139, 0.289], ["C", "2a", 0.491, 0.4723, 0.0371], ["C", "2a", 0.7888, 0.2367, 0.8115], ["C", "2a", 0.8521, 0.3984, 0.8159], ["C", "2a", 0.8653, 0.1383, 0.904], ["C", "2a", 0.9822, 0.1525, 0.5936], ["C", "2a", 0.9874, 0.4566, 0.9135], ["O", "2a", 0.3048, 0.2741, 0.1735], ["O", "2a", 0.3376, 0.1572, 0.853], ["O", "2a", 0.3424, 0.471, 0.5977], ["O", "2a", 0.4704, 0.1047, 0.5298], ["O", "2a", 0.8896, 0.2719, 0.5643], ["Cl", "2a", 0.8862, 0.1799, 0.2279]], "relaxed_in": "r²SCAN+rVV10", "starting_structure": "a measured one from the Crystallography Open Database"}, "values": {"refractive_index_at_long_wavelengths": 1.83, "electronic_permittivity": 3.37, "refractive_index_at_589_nm": 1.89, "refractive_index_at_589_nm_by_polarisation": {"at 15° from a": 1.83, "along b": 1.89, "at 29° from c": 1.95}, "birefringence_at_long_wavelengths": 0.107, "birefringence_at_589_nm": 0.124, "abbe_number": 20, "onset_of_direct_absorption_at_1_per_μm_eV": 3.84, "onset_above_band_gap_eV": 0.03, "onset_of_direct_absorption_at_10_per_μm_eV": 3.95, "direct_absorption_at_589_nm_per_μm": 0, "efficiency_of_an_ideal_solar_cell_0.5_μm_thick_by_direct_absorption_percent": 0.2}, "ground_state": {"method": "r²SCAN+rVV10", "program": "dft", "energy_above_hull_meV_per_atom": 249, "magnetic_order": "none"}, "notes_on_the_results": {"notes": ["Every transition is moved up by 0.81 eV, which makes the least direct gap 3.84 eV, as in HSE06. The band gap in HSE06 is 3.81 eV, and without phonons nothing is absorbed between the two.", "The transition across r²SCAN+rVV10's least direct gap, at the zone-boundary point k = (0.5, 0.5, 0), is weak: its Kane energy 2|p|²/m is 0.28 eV, as a mean over polarisations. That is summed over the 2 transitions within about 0.03 eV of the lowest. The first transition at that point whose mean Kane energy is 1 eV or more lies 1.36 eV higher.", "Some polarisation reaches 1 per μm at 3.84 eV, and at 3.94 eV all of them do, a spread of 0.10 eV. The first polarisation lies at 36° from c and the last at 19° from a, 87° apart.", "Up to 11 eV, the mean ε₂, smoothed by 0.1 eV, has 6 peaks, of which the lowest in energy and the most prominent are 1.7 at 4.1 eV, 5.6 at 5.3 eV, 3.8 at 6.0 eV and 5.6 at 6.7 eV.", "Spin–orbit coupling, which is left out, narrows the least direct gap by 0.11 eV, and may move the onsets by as much."]}, "run_times": {"this_property": ["HSE06 single point with band energies (60 atoms, 16 k-points, bands at 4 k-points): 25 s on 32 vCPUs (AMD EPYC).", "r²SCAN+rVV10 single point with independent-particle optics (60 atoms, 30 k-points, 273 bands, k·p interpolation between the k-points): 98 s on 16 vCPUs (Intel Xeon).", "r²SCAN+rVV10 single point with independent-particle optics (60 atoms, 30 k-points, 1 k-point for the optics, 96 empty bands): 61 s on 16 vCPUs (Intel Xeon).", "Together these used 56 vCPU-minutes."]}}